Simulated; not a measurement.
{"formula": "AlPO4", "space_group": "P3_121", "property": "point defect", "of": {"defect": "O vacancy", "site": ["O", "6c", 0.1229, 0.7069, 0.2694]}, "method": {"name": "r²SCAN supercell at one k-point, searched from several starting structures in PBEsol, corrected for its size, and set against HSE06's band edges", "program": "VASP 6.6.1, with our DFT code for the band edges and the permittivity, and pydefect 0.10.1 for the correction", "known_error": "Seven anion vacancies' levels were 0.6 eV from measured ones on average; formation energies were 0.5 eV off for Schottky and Frenkel pairs, nearly all in halides, and a like calculation of neutral oxygen vacancies was 0.8 eV off."}, "notes": ["The remaining notes are on the crystal's structure and ground state.", "The gap in r²SCAN is typically 20 to 30% too narrow, by our tests."], "caution": "Some of these results are doubtful; see the notes after them.", "values": {"host_band_gap_eV": 7.71, "stable_charges": [2, 0], "further_charges_may_be_stable": true, "transition_levels": [{"charges": "+2/0", "above_valence_band_eV": 2.31, "below_conduction_band_eV": 5.4}], "formation_energy_with_fermi_level_at_valence_band_top_eV": {"+2": null, "+1": -0.15, "0": 1.54}, "formation_energy_with_fermi_level_in_mid_gap_eV": 1.54, "growth_for_these_energies": {"favours_the_defect": "most", "chemical_potentials_from_elements_at_0_K_eV": {"O": -3.56}, "in_equilibrium_with": ["elemental P", "solid Al₂O₃ from the Materials Project"]}, "opposite_growth": {"chemical_potentials_from_elements_at_0_K_eV": {"O": -1.1}, "in_equilibrium_with": ["O₂ gas at 1000 K and 1 bar"], "adds_to_formation_energy_eV": 2.46}}, "structure": {"cell": {"a": 4.952, "c": 10.972}, "sites": [["Al", "3a", 0.4658, 0, "1/3"], ["P", "3b", 0.4659, 0, "5/6"], ["O", "6c", 0.1229, 0.7069, 0.2694], ["O", "6c", 0.1557, 0.7413, 0.7833]], "relaxed_in": "r²SCAN", "starting_structure": "a measured one from the Crystallography Open Database"}, "ground_state": {"method": "r²SCAN", "program": "our DFT code", "energy_above_hull_meV_per_atom": 0, "magnetic_order": "none"}, "notes_on_the_results": {"notes": ["Charges from +2 to 0 were calculated, in a supercell of 72 atoms whose images lie 9.9 Å apart. There, at one mean-value k-point, away from Γ, VASP relaxed nine defect structures with PBEsol, and then, with r²SCAN, the best at each charge that the defect held. A relaxation stops, often at its first step in the second functional, once it is predicted to gain under 4 meV more in the first or 8 meV in the second, and that gain is counted. One that runs out of steps may have up to 50 meV left. The size correction (after Kumagai and Oba) uses a static permittivity of 4.5. Of two sites it is on the one that is lowest at a charge of +2, by 0.46 eV in PBEsol. Its other charges were started only there, and on another site its levels may differ.", "Aligned by the mean electrostatic potential, HSE06's valence-band top lies 0.88 eV below r²SCAN's, and its conduction-band bottom 0.31 eV above r²SCAN's, whose gap is 6.53 eV with the supercell's settings. Unless it is said below, a deep level stays put while those edges move, so its depth changes by that edge's shift.", "The level (+2/0) takes more than one electron at once (negative U), and there the charge +1 lies 0.62 eV higher.", "At a charge of +2, one P atom nearby moves 1.4 Å away from the site, and then has 4 O at 1.49 to 1.75 Å. At a charge of 0, its nearest P (at first 1.53 Å away) moves about 0.4 Å inwards, and its nearest Al (at first 1.74 Å away) moves about 0.15 Å inwards.", "At a charge of 0 at least one starting structure didn't settle, or rearranged the whole cell, and is left out. No run was made at a negative charge, since the search stops where PBEsol shows no level of the defect's own for more electrons, so such a state isn't ruled out.", "Where this defect's charge is +2, an atom has left its site, or a carrier lies some way off, so the defect has no clear centre. The size correction's point charge is then put at whichever of several places, among the defect's parts, makes the correction largest. One point charge describes so extended a defect only roughly, so that energy and its levels are less sure.", "O₂ is taken as no richer than at 1000 K and 1 bar, and all else is at 0 K. With the Fermi level near enough to the valence-band top its energy is below zero, so it would form until it had pushed the Fermi level back.", "Only the nearest neighbours are listed, so longer bonds may be left out. HSE06 often makes so wide a gap too narrow, by a few tenths of an eV or, in the widest, by over 2 eV, so levels may lie further from one edge or both than is given, and one just inside the true gap may be missed. The edges' error also passes into the formation energies of charged states, and of those with a shallow or localised carrier.", "At one or more charges, the potentials at the distant atoms, on which the correction for the supercell's size is aligned, disagree among themselves. So that correction is unusually uncertain there, and the values that it's likeliest to spoil aren't given."]}, "run_times": {"this_property": ["Our DFT code, r²SCAN single point (18 atoms, 75 k-points): 11 s on 4 vCPUs (AMD EPYC).", "Our DFT code, HSE06 single point with band energies (18 atoms, 36 k-points, bands at 1 k-point): 36 s on 16 vCPUs (AMD EPYC).", "Our DFT code, r²SCAN single point with band energies (18 atoms, 108 k-points, bands at 4 k-points): 8 s on 4 vCPUs (AMD EPYC).", "Our DFT code, r²SCAN DFPT Γ-point phonons, permittivity and Born charges with their ground state (18 atoms, 75 k-points, further k-points of its own for the field's response): 34 s on 16 vCPUs (AMD EPYC).", "pydefect, finite-size charge corrections, 7 runs: 2 to 5 s each on 4 vCPUs (AMD EPYC), summing to 18 s.", "Its runs, timed or not, include those on the perfect crystal, and any on an element, but not those behind its hull of competing phases."]}}